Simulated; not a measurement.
{"formula": "Mn2Ge", "space_group": "P6_3/mmc", "property": "pair of antisites", "of": {"defect": "Ge and Mn on each other's sites", "charge": 0}, "method": {"name": "r²SCAN supercell, relaxed in a fixed cell", "program": "dft", "known_error": "It wasn't checked against measurement; in seven tests a larger cell changed it by up to 0.34 eV, and may change it by more where the two atoms aren't neighbours or leave their sites."}, "notes": ["Two nearby atoms of unlike elements, from among Ge and Mn, were exchanged in an antiferromagnetic supercell of 72 atoms that repeats every 10.2 Å, and all atoms were relaxed in the fixed cell.", "An element's sites are numbered in the order in which the structure lists them.", "The remaining notes are on the crystal's structure and ground state.", "A real form can lie above another if it is made at high pressure or temperature. DFT can also misrank two forms, as r²SCAN puts rutile above anatase, and hcp Co above bcc.", "A non-collinear magnetic order, of which none was calculated, may be lower.", "r²SCAN can give a metal moments that are too large, or that the real one lacks, and can choose the wrong order.", "r²SCAN's large moments on Mn made several metals' volumes over 5% too large in our tests."], "caution": "The crystal's structure or ground state is in some doubt; see the notes after the results.", "values": {"energy_to_exchange_two_nearby_atoms_eV": 1.55}, "structure": {"cell": {"a": 4.326, "c": 5.338}, "sites": [["Mn", "2a", 0, 0, 0], ["Mn", "2c", "1/3", "2/3", 0.25], ["Ge", "2d", "1/3", "2/3", 0.75]], "relaxed_in": "r²SCAN", "starting_structure": "a calculated one from the Materials Project"}, "ground_state": {"method": "r²SCAN", "program": "dft", "energy_above_hull_meV_per_atom": 29, "magnetic_order": "antiferromagnetic"}, "notes_on_the_results": {"notes": ["The cheapest pair that stays exchanged is Ge–Mn2 (2.52 Å), whose exchange takes 1.55 eV.", "The mean distance to the atoms that were nearest to each site goes from 2.57 to 2.55 Å with Mn on Ge's site (4 Mn and 1 Ge, which end at 2.41 to 2.74 Å) and from 2.57 to 2.65 Å with Ge on Mn2's site (1 Mn and 4 Ge, which end at 2.41 to 2.76 Å).", "The exchanged atoms' moments: Mn −3.5 μB, against −3.3 on its own site. Each is counted in a sphere whose size follows the atom's shortest bond, so part of a change can come from that.", "A learned potential (PET-OMat) gave DFT its first guesses, and found no other low minimum by pushing the atoms around this pair, leaving aside any in which it goes back. Also relaxed: Ge–Mn1 (2.82 Å), 0.20 eV higher; Ge–Mn2 (2.67 Å), 0.23 eV higher; Ge–Mn2 (2.49 Å), 0.30 eV higher; another Ge–Mn2 (2.49 Å), 0.38 eV higher; Ge–Mn1 (2.89 Å), 0.47 eV higher; Ge–Mn1 (2.81 Å), 0.56 eV higher; Ge–Mn2 (2.50 Å), 0.67 eV higher; Ge–Mn2 (5.07 Å), 1.03 eV higher; Ge–Mn2 (5.06 Å), 1.08 eV higher. Part of that comparison is only on the relaxation's coarser k-points. Another Ge–Mn2 (2.67 Å) doesn't count, since on relaxing one of the two atoms goes back to its own site.", "The remaining notes are on the crystal's structure and ground state.", "Another structure of this formula, one built by analogy with a form of Ni₂Ge, in space group Pnma, lies 15 meV per atom below the crystal.", "In its magnetic order, a distortion strains the crystal by up to 0.6% and shifts atoms by up to 0.03 Å, which is averaged out in the structure that is given."]}, "run_times": {"this_property": ["The learned potential PET-OMat, relaxations of a supercell with an antisite pair, 2 runs (72 atoms): 25 s (2 defect positions) and 38 s (9 defect positions) on 16 vCPUs (Intel Xeon).", "r²SCAN relaxation in a fixed cell, 17 runs (72 atoms, 18 k-points, spin-polarised): from 3.1 min (5 steps) to 10 min (8 steps) on 16 vCPUs (AMD EPYC), summing to 86 min.", "r²SCAN single point, 13 runs (spin-polarised): from 16 s (12 atoms, 108 k-points) to 3.5 min (72 atoms, 18 k-points) on 16 vCPUs (AMD EPYC), summing to 28 min.", "r²SCAN single point, 3 runs (72 atoms, 180 k-points, spin-polarised): 6.0 to 17 min each on 32 vCPUs, summing to 34 min.", "Together these used 49 vCPU-hours.", "Its runs, timed or not, include those on the perfect crystal."]}}